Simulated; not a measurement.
{"formula": "SrCoGa4", "space_group": "Pmma", "property": "Bader charges", "method": {"name": "r²SCAN, with Bader's analysis of the density", "program": "our DFT code", "known_error": "In our tests on over 100 crystals, our DFT code's and VASP's mean charges of an element differed by 0.01 e in the median, and by about 0.3 e at most, in perchlorates, where our DFT code's match a calculation with all the electrons."}, "notes": ["Sites are numbered by element in the order of the structure's list, and are given only where an element's atoms differ by 0.05 e or more.", "A Bader charge is not an oxidation state: in a salt it's usually smaller, and in an alloy it also counts how the atoms share the space.", "Our own script averages the atoms' charges, and gives any maximum of the density on a bond between two like atoms of a non-metal or metalloid to those atoms.", "Electrons between the atoms, as in an electride, count as an atom's unless the density has a maximum there.", "The remaining notes are on the crystal's structure and ground state.", "r²SCAN puts the magnetic metals Cr, Fe and Co too low in energy beside many of their compounds, so one that has been made can seem unstable, most of all where that element is among its competing phases."], "structure": {"cell": {"a": 7.693, "b": 3.963, "c": 7.251}, "sites": [["Sr", "2e", 0.25, 0, 0.396], ["Co", "2e", 0.25, 0, 0.8306], ["Ga", "2a", 0, 0, 0], ["Ga", "2f", 0.25, 0.5, 0.0557], ["Ga", "4j", 0.0733, 0.5, 0.7216]], "relaxed_in": "r²SCAN", "starting_structure": "a calculated one from the Alexandria database"}, "values": {"mean_charges_e": {"Sr": 1.32, "Co": -0.65, "Ga": -0.17}, "charges_of_unlike_sites_e": {"Ga1": 0.09, "Ga2": -0.17, "Ga3": -0.3}, "mean_basin_volumes_Å3": {"Sr": 18.9, "Co": 14.8, "Ga": 19.2}}, "ground_state": {"method": "r²SCAN", "program": "our DFT code", "energy_above_hull_meV_per_atom": 59, "magnetic_order": "none"}, "run_times": {"this_property": ["Our DFT code, r²SCAN single point with Bader charges (12 atoms, 400 k-points): 60 s on 4 vCPUs (AMD EPYC)."]}}